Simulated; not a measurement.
{"formula": "Ca2Pt9Ga6", "space_group": "P6/mmm", "property": "Bader charges", "method": {"name": "r²SCAN, with Bader's analysis of the density", "program": "our DFT code", "known_error": "In our tests on over 100 crystals, our DFT code's and VASP's mean charges of an element differed by 0.01 e in the median, and by about 0.3 e at most, in perchlorates, where our DFT code's match a calculation with all the electrons."}, "notes": ["Sites are numbered by element in the order of the structure's list, and are given only where an element's atoms differ by 0.05 e or more.", "A Bader charge is not an oxidation state: in a salt it's usually smaller, and in an alloy it also counts how the atoms share the space.", "Our own script averages the atoms' charges, and gives any maximum of the density on a bond between two like atoms of a non-metal or metalloid to those atoms.", "Electrons between the atoms, as in an electride, count as an atom's unless the density has a maximum there.", "The values leave out spin–orbit coupling."], "values": {"mean_charges_e": {"Ca": 1.5, "Pt": -0.78, "Ga": 0.68}, "charges_of_unlike_sites_e": {"Pt1": -0.82, "Pt2": -0.77, "Ga1": 0.77, "Ga2": 0.63}, "mean_basin_volumes_Å3": {"Ca": 14.0, "Pt": 23.4, "Ga": 13.1}}, "structure": {"cell": {"a": 5.596, "c": 11.724}, "sites": [["Ca", "2e", 0, 0, 0.1956], ["Pt", "3f", 0.5, 0, 0], ["Pt", "6i", 0.5, 0, 0.332], ["Ga", "2d", "1/3", "2/3", 0.5], ["Ga", "4h", "1/3", "2/3", 0.1655]], "relaxed_in": "r²SCAN", "starting_structure": "a calculated one from the Alexandria database"}, "ground_state": {"method": "r²SCAN", "program": "our DFT code", "energy_above_hull_meV_per_atom": 82, "magnetic_order": "none"}, "run_times": {"this_property": ["Our DFT code, r²SCAN single point with Bader charges (17 atoms, 405 k-points): 16 s on 16 vCPUs (Intel Xeon)."]}}